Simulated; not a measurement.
{"formula": "Tb2HfS5", "space_group": "Pnma", "property": "band gap", "method": {"name": "HSE06, without phonons or spin–orbit coupling, but for the values that name the coupling", "program": "our DFT code", "known_error": "In our tests on six semiconductors with 4f electrons in the core, HSE06's gap was narrower than the measured one, mostly an edge of absorption, by 0.35 eV on average and by up to 0.6."}, "notes": ["Real 4f levels can lie within the gap, and absorb light below it.", "The remaining notes are on the crystal's structure and ground state.", "Tb is calculated as trivalent, with its 4f electrons held in the core, so their moment and levels are left out. Its PAW file is pslibrary's, regenerated with an added f projector that was set by agreement with VASP.", "The ground state's values with spin–orbit coupling are our DFT code's without it, plus the changes that VASP finds in r²SCAN, since our DFT code can't add it with our PAW files that hold 4f electrons in the core."], "structure": {"cell": {"a": 11.539, "b": 7.754, "c": 7.263}, "sites": [["Tb", "8d", 0.1783, 0.0024, 0.0235], ["Hf", "4c", 0.4944, 0.25, 0.0748], ["S", "4c", 0.207, 0.25, 0.312], ["S", "4c", 0.3186, 0.25, 0.8339], ["S", "4c", 0.4963, 0.25, 0.4466], ["S", "8d", 0.0925, 0.0357, 0.6609]], "relaxed_in": "r²SCAN", "starting_structure": "a calculated one from the Materials Project"}, "values": {"band_gap_eV": 1.96, "gap_type": "direct", "valence_top_at": "Γ", "conduction_bottom_at": "Γ", "least_direct_gap_eV": 1.96, "band_gap_with_spin_orbit_eV": 1.92, "least_direct_gap_with_spin_orbit_eV": 1.92}, "ground_state": {"method": "r²SCAN", "program": "our DFT code", "energy_above_hull_meV_per_atom": 0, "band_gap_eV": 1.48, "band_gap_with_spin_orbit_eV": 1.44, "magnetic_order_without_4f_moments": "none"}, "notes_on_the_results": {"notes": ["The gap with spin–orbit coupling is HSE06's, less the 0.04 eV that the coupling takes from the gap in VASP's r²SCAN on this structure. That is only an estimate. The least direct gap with it is estimated in the same way. The coupling can't be added in our DFT code, since our PAW files with 4f electrons in the core are only scalar-relativistic."]}, "run_times": {"this_property": ["Our DFT code, HSE06 single point with band energies (32 atoms, 24 k-points, bands at 1 k-point): 6.4 min on 32 vCPUs (AMD EPYC)."]}}